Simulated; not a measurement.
{"subject": "Diffusion of one Ru adatom on Mo(110) with In in a quarter of its top layer", "series": ["Adatoms on Mo(110) with In in a quarter of its top layer, in which the adatom changes", "Ru adatoms on Mo(110), with a solute in a quarter of its top layer, in which the solute changes"], "substrate": "The cell has In₄Mo₆₀ and one adatom, in 10.89 × 10.89 Å at 109°, and is 22.2 Å high. It was cut from the bcc crystal (a = 3.143 Å in r²SCAN+rVV10), with close-packed rows along x, and its lowest 32 atoms are held. The added element's arrangement is a chosen model, p(2×2), and wasn't compared with others, such as mixed, clustered or misfitted ones. The clean slab was relaxed in each semilocal method, also from one random shake, which found nothing lower by over 0.02 eV. No other reconstruction was tried, whatever the real face does.", "method": {"r²SCAN+rVV10": "Plane-wave PAW in the DFT code, with a cutoff of 450 eV (the middle of a smooth one), 3 × 3 k-points centred on Γ, Gaussian smearing of 0.15 eV extrapolated to zero, and a dipole correction. Spin is collinear, with a free moment. Each site and saddle is converged to 0.03 eV/Å on DFT's own forces, and each saddle's DFT curvature along its path is negative or nearly zero, unless a doubt says otherwise. Forces had an SCF tolerance of 1e-6 eV an atom, which is looser than the default. Each energy had the default, and the program's search for lower electronic states.", "PBEsol": "Converged in the same way at its own lattice constant (-0.4%), with a cutoff of 420 eV. Its points began at r²SCAN+rVV10's, and it had no search of its own for other sites or paths.", "RPBE": "Converged in the same way at its own lattice constant (+1.0%), with a cutoff of 420 eV. Its points began at r²SCAN+rVV10's, and it had no search of its own for other sites or paths.", "search": "The learned potential PET-MAD-S v1.6.0 and then PET-OMAD-S v1.0.0, corrected to this case's 41 r²SCAN+rVV10 points, proposed the structures. From 14 unlike places it found 2 sites and traced 4 paths between sites, and 2 exchanges with one surface atom, of which DFT followed the lowest if it came within about 0.6 eV of the hops. Every energy here is DFT's, but which sites a saddle joins, and the stability of each point in other directions, rest on that corrected potential.", "left_out": "The energies have no zero-point or thermal part, and no spin–orbit coupling. The cell is neutral, and the surface has no defects but those named."}, "known_errors": ["No measurement on a strained, capped, alloyed or partly covered metal was compared. Against 87 measured barriers on flat faces, mostly of metals, r²SCAN+rVV10's median error is 26% (0.08 eV), more often too high than too low, which misses our mark of 20%. Between cases that share an adatom or a substrate and differ by over 0.1 eV, it has the right order in 169 of 186 pairs, with a mean error of 47% of the mean difference. The measurements have errors too, and those of different laboratories sometimes differ severalfold. On the 67 that all three have, the median errors are 25% in r²SCAN+rVV10, 26% in PBEsol and 19% in RPBE.", "Against 26 measured adsorption energies of metal atoms, nearly all on metals, r²SCAN+rVV10's median error is 26% (0.53 eV; always guessing the measured median gives 15%), and it binds too strongly in 21. That misses our mark of 10%.", "A harder search from other starts, begun on another potential, was made for 24 random cases of this sort. It changed none of 31 barriers by over 0.03 eV, and 2 more had a value in only one of the searches. Rearranged structures are only met by chance, and it met one over 0.1 eV below the usual search's lowest in 1 of those cases. In one its lowest site was 1.6 eV (20%) higher.", "In 15 random cases on flat metals, two more layers with a finer k-mesh and more vacuum changed barriers by a mean of 0.01 eV (2% of their mean size) and at most 0.03 eV, and adsorption energies by a mean of 0.04 eV (1% or less of their mean size) and at most 0.14 eV. In 1 case the larger cell gave no barrier. In one more the two cells' lowest sites were unlike structures, 2.8 eV apart.", "In 11 random cases on flat metals, a wider cell changed barriers by a mean of 0.01 eV (3% of their mean size) and at most 0.07 eV, and adsorption energies by a mean of 0.04 eV (1% of their mean size) and at most 0.11 eV. In one more the two cells' lowest sites were unlike structures, 1.1 eV apart."], "meanings": "An adsorption energy is from the clean slab and the free atom, and is negative where the atom binds. A barrier for hopping is the highest saddle on the lowest route that was found from the adatom's lowest site to a copy of it, less that site's energy. A structure counts as rearranged, and not as a site, if an atom of the slab has left its place, or if the adatom lies over 2 Å below where it would touch the slab from above (by covalent radii). In an exchange the adatom takes a surface atom's place, and that atom becomes the adatom. Its barrier also counts from the lowest site.", "energies_eV": {"barrier for hopping, in the easiest direction": {"r²SCAN+rVV10": 1.556, "PBEsol": 1.569, "RPBE": 1.42}, "barrier for exchange with a surface atom": {"r²SCAN+rVV10": 1.909, "PBEsol": 1.913, "RPBE": 1.68}, "adsorption energy": {"r²SCAN+rVV10": -5.743, "PBEsol": -6.766, "RPBE": -5.332}}, "agreement_between_methods": ["The barrier for hopping spans 0.149 eV among these 3 methods, or 10% of their mean size.", "The adsorption energy spans 1.434 eV among these 3 methods, or 24% of their mean size.", "Of the easiest hop and exchange, the easiest hop is lower in r²SCAN+rVV10, PBEsol and RPBE.", "They agree on the sign of each energy that more than one of them gives."], "rates_per_second": {"about": "At 25, 100, 250 and 400 °C, for crossing one copy of that saddle from the site that its barrier counts from, by transition-state theory with no tunnelling or recrossing. Every method takes r²SCAN+rVV10's prefactors, which treat the adatom alone, on a held slab, as a quantum harmonic oscillator. The prefactors haven't been checked against measurements, and an error of 0.1 eV in a barrier changes a rate 49-fold at 25 °C and 5.6-fold at 400 °C.", "hopping, in the easiest direction": {"prefactor": "1.7e12, 1.7e12, 1.7e12, 1.7e12 (from vibrations of 2.7, 2.9 and 6.5 THz at the site, and 4.1 and 7.1 THz across the saddle)", "r²SCAN+rVV10": "8.4e-15, 1.6e-9, 1.7e-3, 3.8e0", "PBEsol": "5.1e-15, 1.1e-9, 1.3e-3, 3.0e0", "RPBE": "1.7e-12, 1.1e-7, 3.5e-2, 4.0e1", "fastest_over_slowest": "3.3e2, 1.0e2, 27, 13"}, "exchange with a surface atom": {"prefactor": "1.7e12, 1.7e12, 1.7e12, 1.7e12 (assumed to be that for hopping in the easiest direction, so these rates may be tenfold off or more)", "r²SCAN+rVV10": "9.0e-21, 2.8e-14, 6.9e-7, 8.6e-3", "PBEsol": "7.7e-21, 2.5e-14, 6.3e-7, 8.1e-3", "RPBE": "6.7e-17, 3.4e-11, 1.1e-4, 4.5e-1", "fastest_over_slowest": "8.7e3, 1.4e3, 1.8e2, 56"}}, "routes_in_r²SCAN+rVV10": {"barrier for hopping, in the easiest direction": "Routes of this height span the whole plane. On the corrected potential one of them has 2 moves, of 3.3 and 2.2 Å, and advances by (-5.4, 0.0) Å.", "barrier for exchange with a surface atom": "On the corrected potential the In atom that is pushed out ends 4.3 Å from where the adatom was."}, "sites_and_saddles_in_r²SCAN+rVV10": {"lowest site": {"place": "0.3 Å from a threefold site", "nearest_neighbours_A": "2 Mo at 2.41, 1 Mo at 2.55", "height_over_the_clean_slab's_outermost_atom_A": 1.11, "most_displaced_atom_of_the_slab": "In, by 0.17 Å", "adatom's_Bader_charge_e": -0.61, "adatom's_Hirshfeld_moment_muB": 0.0, "change_in_the_work_function_eV": -0.29, "atoms_around_the_adatom_A": "Ru 0.00 0.00 0.00; Mo 0.56 1.58 -1.74; Mo -1.30 -1.06 -1.74; Mo 1.54 -1.09 -1.72; In -2.21 1.56 -0.95; In 3.30 1.56 -1.12; In -0.37 -3.63 -1.12; Mo -0.38 0.27 -3.88"}, "saddle of the hop": {"energy_over_the_lowest_site_eV": 1.556, "place": "0.6 Å from a short bridge", "nearest_neighbours_A": "1 Mo at 2.14", "height_over_the_clean_slab's_outermost_atom_A": 1.33, "most_displaced_atom_of_the_slab": "In, by 0.26 Å", "adatom's_Bader_charge_e": -0.41, "adatom's_Hirshfeld_moment_muB": 0.0, "change_in_the_work_function_eV": -0.24, "adatom's_rough_share_of_the_motion_along_the_path": 0.92, "atoms_around_the_adatom_A": "Ru 0.00 0.00 0.00; Mo 0.75 -0.04 -2.00; In -2.24 -0.13 -1.28; Mo -0.18 2.49 -1.91; Mo -1.08 -2.63 -1.98; In 3.40 -0.09 -1.20; Mo 1.64 -2.63 -1.93; Mo 2.53 2.47 -2.04"}, "saddle of the exchange": {"energy_over_the_lowest_site_eV": 1.909, "nearest_neighbours_A": "2 Mo at 2.33", "height_over_the_clean_slab's_outermost_atom_A": 0.95, "most_displaced_atom_of_the_slab": "In, by 2.00 Å, with its neighbours 1 Ru at 2.71, 2 Mo at 2.77 Å", "adatom's_Bader_charge_e": -0.44, "adatom's_Hirshfeld_moment_muB": 0.66, "cell's_moment_muB": 0.71, "change_in_the_work_function_eV": -0.13, "adatom's_rough_share_of_the_motion_along_the_path": 0.58, "atoms_around_the_adatom_A": "Ru 0.00 0.00 0.00; Mo -0.22 -1.72 -1.56; Mo 1.55 0.78 -1.56; In -2.18 1.54 0.48; Mo 2.56 -1.81 -1.56; Mo 0.81 3.31 -1.58; Mo -2.85 -1.87 -1.58; Mo 0.73 -0.52 -3.75; Mo -1.82 3.28 -1.64; Mo -3.70 0.62 -1.64"}, "end of the exchange": {"nearest_neighbours_A": "4 Mo at 2.61, 2 Mo at 2.80, 1 In at 2.80, 1 Mo at 2.96, 1 Mo at 3.05", "height_over_the_clean_slab's_outermost_atom_A": -0.72, "most_displaced_atom_of_the_slab": "In, by 2.22 Å, with its neighbours 2 Mo at 2.80, 1 Ru at 2.80 Å", "place": "in the place of the atom that it pushed out", "adatom's_Bader_charge_e": -0.84, "adatom's_Hirshfeld_moment_muB": 0.0, "change_in_the_work_function_eV": -0.15, "atoms_around_the_adatom_A": "Ru 0.00 0.00 0.00; Mo 0.87 1.34 -2.06; Mo -0.97 -1.27 -2.06; Mo 2.61 0.04 0.08; Mo 0.84 -2.48 0.08; Mo -2.80 -0.04 0.06; Mo -0.90 2.65 0.06; In -1.37 0.97 2.25; Mo 1.74 -1.23 -2.05; Mo -1.84 1.30 -2.06; Mo 1.77 2.61 0.09; Mo -1.87 -2.54 0.09"}, "other site 1": {"energy_over_the_lowest_site_eV": 0.505, "nearest_neighbours_A": "1 Mo at 2.29, 2 Mo at 2.59, 1 In at 2.62", "height_over_the_clean_slab's_outermost_atom_A": 1.03, "most_displaced_atom_of_the_slab": "In, by 0.77 Å", "adatom's_Bader_charge_e": -0.62, "adatom's_Hirshfeld_moment_muB": 0.0, "change_in_the_work_function_eV": -0.2, "atoms_around_the_adatom_A": "Ru 0.00 0.00 0.00; Mo -0.90 -1.27 -1.68; Mo 1.91 -0.67 -1.61; Mo -1.27 1.58 -1.61; In 1.47 2.08 -0.62; Mo 0.16 0.23 -3.81; Mo 0.09 -3.71 -1.70; Mo -3.53 -1.15 -1.70"}}, "clean_surface": {"work_function_eV": {"r²SCAN+rVV10": 4.65, "PBEsol": 4.61, "RPBE": 4.33}}, "free_atom": {"moment_muB": {"r²SCAN+rVV10": 4.0, "PBEsol": 4.0, "RPBE": 4.0}}, "run_times": ["r²SCAN+rVV10 relaxation of a bulk metal in the DFT code (1 atoms): 9 s on 8 vCPUs (AMD EPYC).", "r²SCAN+rVV10 relaxation of a clean slab (64 atoms): 429 s on 16 vCPUs (AMD EPYC).", "search for sites and paths on the learned potential PET-MAD-S v1.6.0 (65 atoms): 234 s on 8 vCPUs (Intel Xeon).", "r²SCAN+rVV10 single points that steer the search in the DFT code, 8 runs (65 atoms): 190 to 556 s each on 16 vCPUs (AMD EPYC, Intel Xeon).", "search for sites and paths on the learned potential PET-OMAD-S v1.0.0, corrected to the DFT points so far, 3 runs (65 atoms): 161 to 308 s each on 8 vCPUs (AMD EPYC, Intel Xeon).", "r²SCAN+rVV10 points that settle a minimum, and its search for lower states, in the DFT code, 3 runs (65 atoms): 848 to 2,821 s each on 16 vCPUs (Intel Xeon).", "r²SCAN+rVV10 points that settle a saddle, and its search for lower states, in the DFT code, 4 runs (65 atoms): 516 to 1,929 s each on 16 vCPUs (AMD EPYC, Intel Xeon).", "r²SCAN+rVV10 single point of a clean slab, with the search for lower states, in the DFT code (64 atoms): 365 s on 16 vCPUs (AMD EPYC).", "r²SCAN+rVV10 states of a free atom in the DFT code (1 atoms): 40 s on 8 vCPUs (AMD EPYC).", "r²SCAN+rVV10 single points for the adatom's vibrations in the DFT code, 2 runs (65 atoms): 438 to 737 s each on 16 vCPUs (AMD EPYC 9755, Intel Xeon).", "PBEsol relaxation of a bulk metal in the DFT code (1 atoms): 7 s on 8 vCPUs (AMD EPYC).", "PBEsol relaxation of a clean slab, 2 runs (64 atoms): 28 to 211 s each on 16 vCPUs (AMD EPYC).", "PBEsol single point of a clean slab, with the search for lower states, in the DFT code (64 atoms): 180 s on 16 vCPUs (AMD EPYC).", "PBEsol states of a free atom in the DFT code (1 atoms): 14 s on 8 vCPUs (AMD EPYC).", "PBEsol points that settle a minimum, and its search for lower states, in the DFT code (65 atoms): 578 s on 16 vCPUs (AMD EPYC).", "PBEsol points that settle a saddle, and its search for lower states, in the DFT code, 2 runs (65 atoms): 809 to 811 s each on 16 vCPUs (AMD EPYC, Intel Xeon).", "RPBE relaxation of a bulk metal in the DFT code (1 atoms): 7 s on 8 vCPUs (AMD EPYC).", "RPBE relaxation of a clean slab, 2 runs (64 atoms): 25 to 210 s each on 16 vCPUs (AMD EPYC).", "RPBE single point of a clean slab, with the search for lower states, in the DFT code (64 atoms): 216 s on 16 vCPUs (AMD EPYC).", "RPBE states of a free atom in the DFT code (1 atoms): 16 s on 8 vCPUs (AMD EPYC).", "RPBE points that settle a minimum, and its search for lower states, in the DFT code (65 atoms): 434 s on 16 vCPUs (Intel Xeon).", "RPBE points that settle a saddle, and its search for lower states, in the DFT code, 2 runs (65 atoms): 898 to 1,509 s each on 16 vCPUs (AMD EPYC, Intel Xeon)."]}